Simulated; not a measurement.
{"fragment": "Mo(CH3C(O)CC(CH3)O)(acac)", "formula": "MoC10H13O4", "abbreviations": {"acac": "acetylacetonate, C5H7O2"}, "face": "Mo(110)", "about": "Part of a network of reactions for the thermal atomic layer deposition of Mo on itself. The slab was cut from the crystal at rev-vdW-DF2's lattice (a = 3.149 Å), and is 6.7 Å thick, with its lowest 50% of atoms held. In rev-vdW-DF2's tests of this slab with Cl, CO and an adatom, a finer k-mesh than the energies' moved an energy of adsorption by up to 0.03 eV (1.5%), a wider cell (where the site was the same) by 0.02 eV (0.8%), and more held layers by 0.02 eV (0.9%), where the percentages are of those energies' mean size. ", "method": "Plane-wave PAW DFT. rev-vdW-DF2 made the structures and vibrations, from starts that learned potentials proposed, and r²SCAN+rVV10, optB88-vdW and RPBE are single points on those structures. optB88-vdW is close kin to rev-vdW-DF2, so their agreement shows little, and RPBE has no dispersion, so it binds large fragments too weakly. A star marks what is adsorbed. Each fragment is alone in its cell on a clean face, where a film that grows is crowded and rough. Energies are electronic, with no zero-point energy unless they say so. The slab is Mo100, with its lowest 50 atoms held, in a cell of 1.75 nm² by 25 Å, with a dipole correction. Its k-mesh is 2×2 shifted for structures and 3×3 for energies, which are extrapolated from a Gaussian smearing of 0.2 eV. Each energy had a search for lower electronic states. rev-vdW-DF2's also tested for a magnet, and the other methods have spin only where it found one. Free molecules and solids were relaxed in rev-vdW-DF2 too, in cells and meshes of their own, and each method has one cutoff for them and the slab. Atoms count as bonded within 1.22 times the sum of their covalent radii plus 0.1 Å, and hollows of different stacking aren't told apart. Wavenumbers are with the slab held still, so by the reduced mass the stretch of a bond to one of its atoms is too low, by up to about half where that atom is much the lighter.", "search": "The learned potential PET-MAD relaxed 112 starts, which were made by docking it at random sites. It then tried 96 changes to the lowest. Another learned potential relaxed 144 more starts. DFT relaxed 4 of the proposed structures.", "known_errors": ["Against 9 binding energies of H, O and small molecules on Ru, Rh and Ir, derived from measurements, the mean absolute error was 0.33 eV (29% of the mean size) in rev-vdW-DF2, 0.49 (43%) in r²SCAN+rVV10, 0.33 (29%) in optB88-vdW and 0.29 (25%) in RPBE. In rev-vdW-DF2, all of them were too strong. RPBE's error is mostly that of NH₃ and two alkanes, which it binds too weakly or not at all. In rev-vdW-DF2, 7 differences between them of over 0.2 eV (0.61 on average) were 25% off, and 100% had the right sign. So rev-vdW-DF2 missed our pass mark (0.2 eV and 25%, with differences under 50% off and 85% right in sign). Trends between faces are barely tested. No measured case had a halogen, a precursor or a large ligand, or was on Mo or a compound.", "In all 26 whole reactions that were checked against tabulated enthalpies (of metal halides, carbonyls and RuO₄), all four methods put the way from the gaseous precursor to the film too far uphill, by a mean 1.6 to 1.9 eV a molecule (47% to 57% of the mean size). Their spread doesn't show this error, and how it's shared among the steps is unknown.", "A random 75 early fragments were searched again, about three times as hard and from another seed. In rev-vdW-DF2 that found a state over 0.1 eV lower (3% of a mean formation energy) in 6 of them, by at most 0.8 eV. The larger ones among them had had about 50 to 65 starts on PET-MAD, where later ones have 112."], "first_starts_that_became_something_else_on_PET-MAD": {"Mo(CH3C(O)CC(CH3)O)2* + H*": 8, "MoO(CH3CCC(CH3)O)(acac)*": 7, "MoO(CH3C(O)CC(CH3)O)(CH3CCC(CH3)O)* + H*": 3, "Mo(CH3C(O)CC(CH2)O)(acac)* + H*": 2, "others": 2}, "formation_energy_eV": {"reaction": "Mo(solid) + 10 CH4(g) + 4 H2O(g) → Mo(CH3C(O)CC(CH3)O)(acac)* + 17.5 H2(g)", "rev-vdW-DF2": 5.49, "r²SCAN+rVV10": 6.41, "optB88-vdW": 5.34, "RPBE": 10.82, "range": "5.48 eV, 78% of their mean size (1.07 eV without RPBE)", "signs": "agree"}, "in_rev-vdW-DF2": {"bonded": "Mo to 4 Mo; C to 1 Mo (×5); H to 1 Mo; C to 2 Mo (×2); O to 1 Mo (×3); O to 2 Mo", "bonds_to_the_slab_Å": {"Mo1–Mo(s)": [2.45, 2.57, 2.92, 2.97], "C2–Mo(s)": [2.67], "H3–Mo(s)": [2.11], "C6–Mo(s)": [2.54, 2.59], "O7–Mo(s)": [2.13], "C8–Mo(s)": [2.28], "C10–Mo(s)": [2.5], "O15–Mo(s)": [2.13], "C20–Mo(s)": [2.4], "O21–Mo(s)": [2.12], "C22–Mo(s)": [2.26, 2.31], "C23–Mo(s)": [2.45], "O28–Mo(s)": [2.13, 2.19]}, "own_bonds_Å": {"C2–H3": 1.14, "C2–C6": 1.52, "Mo1–O7": 2.12, "C6–O7": 1.41, "C6–C8": 1.46, "C8–C10": 1.42, "C10–C11": 1.5, "Mo1–O15": 2.12, "C10–O15": 1.38, "C16–C20": 1.51, "Mo1–O21": 2.08, "C20–O21": 1.43, "Mo1–C22": 2.32, "C20–C22": 1.47, "C22–C23": 1.44, "C23–C24": 1.51, "C23–O28": 1.38}, "bader_charge_e": -2.58, "bader_charges_e": {"Mo1": 1.02, "C2": -0.02, "C6": 0.28, "O7": -1.09, "C8": -0.17, "C10": 0.37, "C11": -0.01, "O15": -1.11, "C16": 0.04, "C20": 0.23, "O21": -1.06, "C22": -0.53, "C23": 0.37, "C24": 0.04, "O28": -1.11}, "work_function_eV": {"clean": 4.84, "with_it": 3.9}, "d_band_centre_of_the_bonded_atoms_when_clean_eV": -0.2, "largest_move_of_a_slab_atom_Å": 0.23, "wavenumbers_cm-1": "83 90 103 115 128 142 154 172 175 194 210 223 231 243 246 256 269 272 278 286 306 313 320 347 360 369 425 432 440 469 480 536 542 550 568 579 619 690 764 795 831 835 910 923 971 987 991 996 1002 1023 1048 1072 1137 1144 1180 1199 1245 1312 1323 1331 1342 1352 1365 1381 1406 1416 1422 1424 1435 1473 1493 2457 2586 2893 2909 2923 2938 2983 3007 3036 3038 3041 3059 3059", "poses_and_their_eV_above_it_on_the_structures_mesh": [["Mo to 4 Mo; C to 1 Mo (×5); H to 1 Mo; C to 2 Mo (×2); O to 1 Mo (×3); O to 2 Mo", 0.0], ["Mo to 4 Mo; C to 1 Mo (×3); H to 1 Mo; C to 2 Mo (×4); O to 1 Mo (×3); O to 3 Mo", 0.51], ["Mo to 4 Mo; C to 1 Mo (×4); H to 1 Mo; C to 3 Mo (×2); O to 1 Mo (×2)", 0.76], ["Mo to 4 Mo; C to 1 Mo; O to 2 Mo (×2); C to 2 Mo (×4); O to 1 Mo (×2); C to 3 Mo", 0.82]], "structure_Å": "Mo1 0.00 0.00 1.93; C2 -4.21 1.34 2.74; H3 -5.10 1.65 2.09; H4 -3.72 2.27 3.04; H5 -4.70 0.87 3.60; C6 -3.18 0.40 2.12; O7 -1.88 0.93 2.20; C8 -3.42 -1.02 2.36; H9 -4.35 -1.27 2.87; C10 -2.47 -2.06 2.19; C11 -2.74 -3.41 2.78; H12 -2.37 -4.28 2.15; H13 -2.16 -3.53 3.71; H14 -3.81 -3.57 2.99; O15 -1.11 -1.80 2.12; C16 3.72 -0.10 3.31; H17 3.23 0.02 4.29; H18 4.12 -1.13 3.25; H19 4.57 0.59 3.24; C20 2.73 0.10 2.19; O21 1.81 -0.99 2.16; C22 1.93 1.29 1.89; C23 2.31 2.66 2.15; C24 3.14 3.13 3.32; H25 4.08 2.58 3.41; H26 3.37 4.20 3.21; H27 2.56 3.00 4.25; O28 1.44 3.64 1.71; Mo(s) -0.92 -1.46 0.03; Mo(s) -1.89 1.26 0.10; Mo(s) 1.83 -1.45 0.09; Mo(s) 0.80 1.20 -0.06; Mo(s) -4.57 1.22 0.09; Mo(s) -3.68 -1.38 0.12; Mo(s) 3.49 1.18 0.20; Mo(s) 2.73 3.80 0.03; Mo(s) -0.02 3.82 0.09"}, "run_times": ["a search for a fragment's poses with the learned potential PET-MAD (128 atoms): 1,804 s on 16 vCPUs (Intel Xeon).", "relaxations with a learned potential, and not DFT (128 atoms): 41 s on one shared H100.", "rev-vdW-DF2 relaxation of a slab, 5 runs (100 to 128 atoms): 112 to 1,449 s each on 16 vCPUs (AMD EPYC, Intel Xeon).", "rev-vdW-DF2 single point on a slab, with a search for lower electronic states, 2 runs (100 atoms): 64 to 610 s each on 16 vCPUs (AMD EPYC).", "r²SCAN+rVV10 single point on a slab, with a search for lower electronic states, 2 runs (100 to 128 atoms): 253 to 397 s each on 16 vCPUs (AMD EPYC).", "optB88-vdW single point on a slab, with a search for lower electronic states, 2 runs (100 to 128 atoms): 78 to 572 s each on 16 vCPUs (AMD EPYC, Intel Xeon).", "RPBE single point on a slab, with a search for lower electronic states, 2 runs (100 to 128 atoms): 63 to 196 s each on 16 vCPUs (AMD EPYC, Intel Xeon).", "a run of the DFT code that needed more memory (128 atoms): 284 s on 16 vCPUs (AMD EPYC).", "rev-vdW-DF2 single point on a slab, with a search for lower electronic states (128 atoms): 359 s on 32 vCPUs (AMD EPYC).", "rev-vdW-DF2 force constants of an adsorbate by finite differences in the DFT code, 5 runs (128 atoms): 1,336 to 5,109 s each on 16 vCPUs (AMD EPYC, Intel Xeon)."]}